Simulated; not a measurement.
{"material": "amorphous Al₁O₁.₂₉N₀.₁₄ on 4H-SiC", "family": "amorphous insulators on GaN and silicon carbide", "design": {"channel": "4H-SiC", "host": "Al", "guest": "Al", "share": 0.2, "nitrogen": 0.1}, "what": "one cell of amorphous Al₁O₁.₂₉N₀.₁₄", "formula": "Al51N7O66", "method": "Quenched from the melt with the learned potential PET-MAD, which also gave the vibrations, and relaxed with its cell in r²SCAN (our DFT code). The gap with vibrations is from one snapshot, so its difference from the gap at rest is noisy. A gap is at Γ. It passes over one filled level for every 20 anions, and up to as many empty ones that are spread over fewer than ten atoms. Our DFT code is version 0.2.0, and VASP is version 6.6.1, in our patched build r10. PET-MAD gives forces in two ways, as the gradient of its energy and by a quicker direct prediction, which needn't agree with it. This cell was quenched with the gradient, and the glasses in the method's own check against measurements with the direct forces. The optical permittivity is from r²SCAN in VASP.", "check_against_measurements": {"summary": "Barriers for holes were compared with 18 photoemission values from three groups, mostly of simple oxides on GaN. A change of insulator within one group's values was 0.63 eV off, against 1.03 eV for predicting no change, but among the metal oxides alone it was hardly better than predicting no change. Barriers for electrons failed the same check (1.6 eV off, no better than no change), and oxynitrides, the interface's own dipole and the other properties are unchecked.", "properties": {"barrier for holes": {"bar": "missed, with an error in a change of 0.63 eV, where 0.5 was allowed and predicting no change gives 1.03", "least_change_taken_as_resolved": "0.65 eV"}}, "failed": {"barrier for electrons": "an error in a change of 1.63 eV, against a bar of 0.50 and 1.60 for predicting no change"}}, "known_limit": "Against 12 measured cases on GaN and SiC, ten of this method's conduction edges were within about 0.8 eV, as often high as low. MgO's was about 3 eV too low, and that of an oxide of Al and Ti 1.5 eV too high. So a change in the barrier for electrons between insulators was no better than predicting none.", "caveats": ["By our own rule, a cell is partly crystallised if its cations' strongest Bragg peak is over half a perfect crystal's. Glassy ones have 0.15 to 0.4 of it, and some lie between.", "The hybrid's gaps of these glasses can miss those of real films by about 2 eV either way. Silica's is 9.9 eV against a measured 8.9 (Afanas'ev and Stesmans, 2000), and MgO's barriers on GaN are 2.3 eV for holes and 0.1 for electrons, against a measured 1.2 and 2.8 (Supardan and colleagues, 2019)."], "quench_ps": 13.8, "partly_crystallised": false, "density_g_cm3": 3.052, "optical_permittivity_zz": 2.911, "gap_ev": {"r2scan": 4.206, "hse06": 5.172, "dielectric_dependent_pbe0": 6.797, "dielectric_dependent_pbe0_with_vibrations": 6.643}, "cations": {"Al": {"anions_around": 4.451, "median_bond_angstrom": 1.819}}, "largest_force_left_ev_angstrom": 0.032, "structure_from_learned_potential": {"lattice_angstrom": [[11.133, 0.0, 0.0], [0.0, 11.133, 0.0], [0.0, 0.0, 11.133]], "sites_fractional": [["O", 0.5864, 0.7884, 0.2529], ["O", 0.0382, 0.4108, 0.4851], ["Al", 0.0206, 0.203, 0.9979], ["O", 0.7072, 0.0161, 0.2916], ["Al", 0.9647, 0.4569, 0.1366], ["O", 0.4379, 0.6393, 0.0177], ["O", 0.1305, 0.4095, 0.7082], ["Al", 0.062, 0.5, 0.3534], ["Al", 0.2924, 0.5746, 0.0564], ["O", 0.6527, 0.838, 0.0113], ["O", 0.2458, 0.0214, 0.2607], ["O", 0.5161, 0.0811, 0.677], ["Al", 0.5258, 0.5454, 0.357], ["Al", 0.294, 0.7705, 0.6973], ["O", 0.4185, 0.853, 0.1031], ["Al", 0.9054, 0.0582, 0.8477], ["O", 0.317, 0.2689, 0.2505], ["Al", 0.7877, 0.7223, 0.0348], ["O", 0.5036, 0.3861, 0.3669], ["Al", 0.1903, 0.2623, 0.7481], ["O", 0.7486, 0.3959, 0.5047], ["O", 0.9096, 0.2102, 0.8723], ["O", 0.4855, 0.9937, 0.9019], ["Al", 0.9995, 0.7265, 0.2038], ["O", 0.3664, 0.7827, 0.842], ["O", 0.8996, 0.4399, 0.2815], ["Al", 0.8574, 0.8787, 0.5386], ["O", 0.4085, 0.1751, 0.4619], ["N", 0.6902, 0.5579, 0.3543], ["N", 0.8436, 0.7879, 0.1839], ["O", 0.5353, 0.3482, 0.6393], ["Al", 0.4326, 0.1234, 0.8173], ["Al", 0.6398, 0.985, 0.9566], ["O", 0.2328, 0.7347, 0.5272], ["O", 0.3078, 0.8046, 0.3196], ["O", 0.6237, 0.6541, 0.5785], ["Al", 0.424, 0.3822, 0.2048], ["Al", 0.3718, 0.8938, 0.9559], ["O", 0.6749, 0.6368, 0.1121], ["O", 0.2261, 0.6716, 0.1622], ["Al", 0.995, 0.4761, 0.6296], ["O", 0.3268, 0.4142, 0.0673], ["Al", 0.5629, 0.9349, 0.3111], ["Al", 0.3563, 0.1264, 0.3117], ["O", 0.1179, 0.1914, 0.3627], ["O", 0.2165, 0.5435, 0.3896], ["Al", 0.0759, 0.725, 0.5012], ["O", 0.0746, 0.6185, 0.6331], ["Al", 0.4536, 0.323, 0.501], ["O", 0.1072, 0.4238, 0.2155], ["Al", 0.7287, 0.5597, 0.5208], ["O", 0.7453, 0.4219, 0.822], ["Al", 0.8136, 0.1131, 0.3958], ["Al", 0.1743, 0.0266, 0.6653], ["O", 0.0864, 0.1743, 0.1433], ["O", 0.4212, 0.6337, 0.4352], ["O", 0.5606, 0.2327, 0.8598], ["N", 0.0068, 0.7948, 0.9116], ["O", 0.497, 0.5233, 0.8051], ["Al", 0.8284, 0.9071, 0.2874], ["Al", 0.533, 0.2163, 0.0128], ["O", 0.33, 0.3375, 0.7977], ["O", 0.4184, 0.8034, 0.6176], ["O", 0.7628, 0.6949, 0.8664], ["O", 0.3457, 0.4247, 0.5611], ["Al", 0.4051, 0.6313, 0.8649], ["Al", 0.432, 0.0416, 0.55], ["O", 0.6547, 0.8761, 0.6678], ["N", 0.7534, 0.994, 0.8335], ["O", 0.0152, 0.0132, 0.7408], ["Al", 0.0716, 0.9069, 0.0117], ["Al", 0.755, 0.8329, 0.7827], ["O", 0.905, 0.2101, 0.483], ["Al", 0.6298, 0.1575, 0.2164], ["Al", 0.0417, 0.6361, 0.9458], ["Al", 0.1691, 0.5493, 0.7604], ["N", 0.5027, 0.9204, 0.4578], ["O", 0.3824, 0.186, 0.9795], ["O", 0.282, 0.1094, 0.7593], ["O", 0.7227, 0.2039, 0.6784], ["Al", 0.7605, 0.3996, 0.3435], ["O", 0.9555, 0.5289, 0.8414], ["O", 0.229, 0.9248, 0.0156], ["Al", 0.2918, 0.3109, 0.9529], ["Al", 0.0845, 0.054, 0.2605], ["O", 0.5483, 0.2953, 0.148], ["Al", 0.7208, 0.6944, 0.2625], ["Al", 0.2998, 0.5758, 0.5239], ["O", 0.7843, 0.8132, 0.4119], ["O", 0.3063, 0.6022, 0.6941], ["O", 0.0821, 0.8749, 0.1786], ["Al", 0.6399, 0.3168, 0.7568], ["O", 0.9201, 0.3495, 0.6906], ["N", 0.204, 0.5845, 0.9142], ["O", 0.9313, 0.0288, 0.3131], ["O", 0.88, 0.8165, 0.6864], ["O", 0.023, 0.6599, 0.3568], ["O", 0.9889, 0.0396, 0.9863], ["O", 0.1308, 0.1846, 0.618], ["O", 0.4243, 0.5445, 0.2299], ["Al", 0.8216, 0.2854, 0.5913], ["Al", 0.5648, 0.7977, 0.566], ["Al", 0.5438, 0.7423, 0.0968], ["O", 0.0115, 0.8648, 0.5069], ["Al", 0.2653, 0.8694, 0.1765], ["O", 0.4951, 0.0744, 0.2553], ["O", 0.7794, 0.0238, 0.5346], ["O", 0.1472, 0.2581, 0.9105], ["O", 0.1728, 0.866, 0.7172], ["N", 0.9643, 0.6111, 0.0871], ["O", 0.281, 0.9843, 0.5421], ["O", 0.7324, 0.2381, 0.3134], ["Al", 0.0577, 0.2492, 0.4952], ["Al", 0.6808, 0.0428, 0.6751], ["O", 0.9469, 0.3534, 0.0218], ["Al", 0.3084, 0.6437, 0.2988], ["Al", 0.9015, 0.3665, 0.8578], ["Al", 0.0203, 0.8522, 0.7586], ["Al", 0.4164, 0.4363, 0.7074], ["Al", 0.16, 0.279, 0.2359], ["Al", 0.8075, 0.5684, 0.7833], ["Al", 0.3438, 0.8444, 0.4712], ["O", 0.6418, 0.1075, 0.0613], ["O", 0.8468, 0.5666, 0.6279]]}, "structure_after_r2scan": {"lattice_angstrom": [[11.08, 0.054, -0.231], [0.054, 11.018, -0.018], [-0.231, -0.018, 11.28]], "sites_fractional": [["O", 0.5867, 0.7846, 0.2557], ["O", 0.0303, 0.4121, 0.4814], ["Al", 0.0227, 0.2043, 0.9937], ["O", 0.7084, 0.0111, 0.2942], ["Al", 0.9589, 0.4593, 0.1325], ["O", 0.4311, 0.6422, 0.0278], ["O", 0.1334, 0.4114, 0.703], ["Al", 0.0582, 0.4996, 0.3521], ["Al", 0.2915, 0.5708, 0.0658], ["O", 0.6522, 0.8337, 0.0141], ["O", 0.2478, 0.028, 0.263], ["O", 0.5168, 0.0792, 0.6793], ["Al", 0.522, 0.5507, 0.3596], ["Al", 0.2984, 0.7748, 0.7], ["O", 0.421, 0.8598, 0.1073], ["Al", 0.905, 0.0582, 0.8445], ["O", 0.3167, 0.271, 0.2546], ["Al", 0.7894, 0.7111, 0.0415], ["O", 0.5013, 0.389, 0.3719], ["Al", 0.1909, 0.2617, 0.7447], ["O", 0.7496, 0.3896, 0.5022], ["O", 0.9063, 0.2111, 0.8696], ["O", 0.4881, 0.9933, 0.9019], ["Al", 0.0078, 0.726, 0.1974], ["O", 0.3638, 0.7861, 0.8474], ["O", 0.8926, 0.4426, 0.273], ["Al", 0.85, 0.8744, 0.5411], ["O", 0.4128, 0.1773, 0.4659], ["N", 0.6878, 0.5564, 0.3565], ["N", 0.8471, 0.7843, 0.1872], ["O", 0.5398, 0.3521, 0.6466], ["Al", 0.435, 0.1245, 0.8171], ["Al", 0.6435, 0.9816, 0.9582], ["O", 0.2293, 0.7364, 0.5199], ["O", 0.3021, 0.805, 0.3138], ["O", 0.6153, 0.6451, 0.5767], ["Al", 0.4239, 0.3801, 0.2087], ["Al", 0.3739, 0.8996, 0.9594], ["O", 0.6754, 0.6322, 0.1173], ["O", 0.2069, 0.6584, 0.1642], ["Al", 0.9931, 0.4759, 0.6254], ["O", 0.325, 0.4096, 0.0697], ["Al", 0.5642, 0.9316, 0.3157], ["Al", 0.361, 0.1298, 0.3166], ["O", 0.1149, 0.1962, 0.3589], ["O", 0.2141, 0.5381, 0.3914], ["Al", 0.0717, 0.7268, 0.4988], ["O", 0.071, 0.6205, 0.627], ["Al", 0.4573, 0.3276, 0.5059], ["O", 0.1014, 0.4259, 0.2156], ["Al", 0.724, 0.5533, 0.5214], ["O", 0.751, 0.4245, 0.82], ["Al", 0.8149, 0.1091, 0.3966], ["Al", 0.1747, 0.0277, 0.6586], ["O", 0.0859, 0.1755, 0.141], ["O", 0.4154, 0.6385, 0.4351], ["O", 0.568, 0.2328, 0.8633], ["N", 0.0222, 0.7958, 0.9052], ["O", 0.4884, 0.5283, 0.8177], ["Al", 0.8333, 0.9026, 0.2902], ["Al", 0.5384, 0.2188, 0.0134], ["O", 0.3329, 0.3346, 0.7974], ["O", 0.4177, 0.8082, 0.6196], ["O", 0.7678, 0.6941, 0.8684], ["O", 0.3494, 0.4289, 0.5654], ["Al", 0.3885, 0.6298, 0.8768], ["Al", 0.4308, 0.0396, 0.5512], ["O", 0.6602, 0.8712, 0.6623], ["N", 0.7526, 0.9911, 0.835], ["O", 0.0133, 0.0162, 0.7391], ["Al", 0.0769, 0.9097, 0.0086], ["Al", 0.7597, 0.8306, 0.7836], ["O", 0.9067, 0.2035, 0.487], ["Al", 0.6308, 0.153, 0.2177], ["Al", 0.0458, 0.6365, 0.9444], ["Al", 0.1664, 0.5532, 0.758], ["N", 0.4992, 0.9176, 0.4572], ["O", 0.388, 0.1866, 0.9753], ["O", 0.2831, 0.1072, 0.7574], ["O", 0.7255, 0.2004, 0.6797], ["Al", 0.7598, 0.3988, 0.3421], ["O", 0.9643, 0.5309, 0.8352], ["O", 0.233, 0.9363, 0.0179], ["Al", 0.2928, 0.3112, 0.9501], ["Al", 0.083, 0.0564, 0.2577], ["O", 0.5484, 0.2944, 0.1511], ["Al", 0.7251, 0.6924, 0.2677], ["Al", 0.2979, 0.5784, 0.5251], ["O", 0.7828, 0.8075, 0.4102], ["O", 0.3009, 0.608, 0.694], ["O", 0.0864, 0.88, 0.1732], ["Al", 0.6473, 0.3133, 0.7613], ["O", 0.9231, 0.3486, 0.6893], ["N", 0.2108, 0.5822, 0.9134], ["O", 0.9338, 0.0279, 0.3129], ["O", 0.8815, 0.8137, 0.688], ["O", 0.0229, 0.6616, 0.3527], ["O", 0.99, 0.0409, 0.9828], ["O", 0.1316, 0.1853, 0.6132], ["O", 0.4142, 0.544, 0.2326], ["Al", 0.8231, 0.2787, 0.5923], ["Al", 0.5605, 0.7931, 0.5663], ["Al", 0.5455, 0.7421, 0.1002], ["O", 0.0033, 0.8662, 0.5082], ["Al", 0.271, 0.8859, 0.1772], ["O", 0.4967, 0.0749, 0.2598], ["O", 0.7746, 0.0221, 0.5335], ["O", 0.147, 0.2582, 0.9045], ["O", 0.1737, 0.8684, 0.708], ["N", 0.9576, 0.6143, 0.0766], ["O", 0.2783, 0.9868, 0.5363], ["O", 0.7345, 0.2356, 0.3134], ["Al", 0.0568, 0.25, 0.4901], ["Al", 0.6803, 0.0398, 0.6751], ["O", 0.9521, 0.357, 0.0156], ["Al", 0.2968, 0.642, 0.3002], ["Al", 0.9083, 0.368, 0.8531], ["Al", 0.025, 0.8543, 0.7553], ["Al", 0.4186, 0.4377, 0.7137], ["Al", 0.1592, 0.2813, 0.2348], ["Al", 0.8116, 0.5705, 0.7806], ["Al", 0.3398, 0.8429, 0.4672], ["O", 0.6448, 0.1051, 0.0648], ["O", 0.8445, 0.566, 0.6273]]}, "run_times": ["r²SCAN and HSE06 on the channel's crystal in our DFT code (8 atoms): 8 s on 16 vCPUs (Intel Xeon).", "melt and quench of the insulator on the channel with PET-MAD, 10 runs (296 atoms): 964 to 4,364 s each on 16 vCPUs (AMD EPYC, Intel Xeon).", "r²SCAN relaxation of the stack in our DFT code, 10 runs (392 atoms): 112 to 339 s each on 16 vCPUs (AMD EPYC, Intel Xeon).", "melt, quench and vibrations of the glass with PET-MAD, on its energy's gradient, 6 runs (124 atoms): 2,167 to 2,810 s each on 4 vCPUs (Intel Xeon).", "r²SCAN relaxation of the glass in our DFT code, 6 runs (124 atoms): 77 to 310 s each on 16 vCPUs (AMD EPYC).", "levels of the glass in our DFT code, once with HSE06 and twice with dielectric-dependent PBE0, 6 runs (124 atoms): 127 to 286 s each on 16 vCPUs (AMD EPYC, Intel Xeon)."]}